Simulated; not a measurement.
{"site": "a vacancy of O", "place": "0.8 Å into the amorphous Si₄O₅N₂ from interface 1, Si(001) under Si₄O₅N₂", "stack": "Si₄O₅N₂ on Si(001)", "model": "The clean cell has 236 atoms and is 11.5 × 11.5 Å in the plane. It repeats 18 Å of Si and 11 Å of amorphous Si₄O₅N₂, with no vacuum. In the plane the Si has r²SCAN's lattice constant (a = 5.444 Å). The film is one small, fully bonded network of about 2.4 g/cm³, which stands in for the glass. The channel's atoms with one, two and three bonds to O or N number 4, 4 and 1 at interface 1, and 4, 5 and 3 at interface 2. The cell is one of 48 networks that were annealed by switching bonds under a model of springs, with six H atoms on chosen sorts of site. The learned potential PET-MAD relaxed the lowest, and r²SCAN chose among eight for a low energy, a clean gap, a small field in the channel and a usual density. The cell was aged until 47 anneals and pushes with PET-MAD proposed nothing that r²SCAN put 0.01 eV lower. r²SCAN then relaxed its atoms and its period. A real interface has many local structures, and this is only one.", "method": "Plane-wave PAW DFT in our DFT code, with waves that fade out about a cutoff of 510 eV and end at 561, the one k-point (¼, ¼, ¼) and 0.01 eV of Gaussian smearing. A model of springs sketched routes for this step, with its possible partners and the sides from which they meet. PET-MAD and another learned potential followed those, and proposed 6 routes. The meta-GGA r²SCAN took a single point at each one's top, and relaxed the ends of each, with all atoms free in a fixed lattice. It ran a climbing-image nudged elastic band of five inner images on 1 of them. The screened hybrid HSE06 then relaxed that route's ends and band again. The values in the double range-separated hybrid HISS are single points on HSE06's structures. The values in r²SCAN+rVV10 and the GGA RPBE are single points on r²SCAN's structures. The periodic images of each stage's fitted dipole are removed by this study's own model of layered dielectrics. Every functional's start, top and end were solved with a search for lower electronic states. This is one step at one site of one model, and another mechanism can be lower. The energies have no vibrations, tunnelling or temperature.", "known_errors": "Against 10 measured activation energies of H₂'s reaction with dangling bonds and of the H's loss, with zero-point terms, HSE06 was 0.35 eV off on average (16% of their size). That missed our marks, but beat predicting no change between like cases. The others' mean misses were: HISS 0.36 eV (17%), r²SCAN 0.39 eV (18%). At the Si and Ge of a channel, its barriers counted from H₂ in the gas were on average 0.33 eV too low (21%), and its energies to free an H atom 0.48 eV too high (18%). Some of the measured barriers count from H₂ dissolved in the oxide, which could move that first error by 0.1 eV (6%) either way. Those are all in Si, SiGe, SiC or SiO₂, and no other material's, passivant's or step's energy was checked. In 162 cases drawn at random, a wider search from another seed found a top over 0.1 eV lower in r²SCAN for 11, by up to 1.05 eV (65% of its barrier). In 124 cases, VASP's r²SCAN barrier on the same structures differed by 0.01 eV on average (0.9%). A site alone was relaxed once from the clean stack's structure, with no search for lower forms. ", "notes": ["The path was begun for the named step, so a more direct one between these ends can be much lower.", "In HSE06 and r²SCAN the step between the relaxed ends differs from its name, as Si117–Si157 is parted at both ends.", "In HSE06 and r²SCAN the program warned that an end may lie above its minimum, which would make the barrier from it too low.", "In HSE06 and r²SCAN an atom over 5 Å away moves by over 0.4 Å between the ends, so the energies may include a change in the stack itself.", "In HSE06 the path from the start has to climb at least 0.87 eV out of a well past the top, which is more than its barrier. So no rate is given that way.", "In HSE06 the path passes a well of at least 0.87 eV, so it is more than one step, and only one of its tops was climbed.", "In r²SCAN the path from the start has to climb at least 2.69 eV out of a well past the top, which is more than its barrier. So no rate is given that way.", "In r²SCAN the path passes a well of at least 2.69 eV, so it is more than one step, and only one of its tops was climbed.", "In r²SCAN the path dips at least 0.30 eV under its end on that side of the top, so the barrier from that dip is higher.", "In r²SCAN another route's end, with the products placed otherwise, lies 0.36 eV under this one's, so the barrier from there is that much higher."], "conventions": "The reaction energy is the end's less the start's. Each is this route's own local minimum, with the reactants or the products side by side, and their lowest form can lie well under it. Atoms keep their numbers in the clean stack, but for added ones and the site's own H, which follow those, and z runs across the layers. Each near atom is given in one periodic image, so a bond may cross the cell's edge. An IAO charge is an atom's charge in our DFT code's intrinsic atomic orbitals.", "bonds_in_HSE06": {"broken": ["F237–H238"], "formed": ["Si117–F237", "Si157–H238"]}, "barrier_eV": {"HSE06": 0.11, "HISS": 0.11, "r²SCAN": 0.14, "r²SCAN+rVV10": 0.15, "RPBE": 0.13}, "reverse_barrier_eV": {"HSE06": 3.14, "HISS": 3.43, "r²SCAN": 3.12, "r²SCAN+rVV10": 3.04, "RPBE": 2.9}, "reaction_energy_eV": {"HSE06": -3.03, "HISS": -3.33, "r²SCAN": -2.98, "r²SCAN+rVV10": -2.89, "RPBE": -2.78}, "eV over the neutral site alone and HF in the gas": {"start": {"HSE06": 0.48, "HISS": 0.42, "r²SCAN": 0.27, "r²SCAN+rVV10": 0.1, "RPBE": 0.95}, "top": {"HSE06": 0.59, "HISS": 0.52, "r²SCAN": 0.41, "r²SCAN+rVV10": 0.25, "RPBE": 1.08}, "end": {"HSE06": -2.55, "HISS": -2.91, "r²SCAN": -2.71, "r²SCAN+rVV10": -2.79, "RPBE": -1.83}}, "agreement_of_the_functionals": {"spread_of_the_barrier": "0.04 eV, or 36% of HSE06's barrier", "all_give_the_reaction_energy_one_sign": true}, "paths": {"HSE06": {"distance_along_it_angstrom": [0.0, 0.68, 3.49, 5.5, 6.27, 8.56, 11.02], "uncorrected_energy_eV": [0.0, 0.11, -1.68, -1.74, -1.21, -0.87, -3.03], "lengths_angstrom": {"Si117–Si157": [2.67, 2.7, 3.78, 3.41, 3.52, 4.09, 4.17], "Si117–F237": [3.49, 3.38, 3.12, 3.51, 3.79, 3.19, 1.6], "Si157–H238": [2.18, 2.34, 3.08, 1.86, 1.58, 1.46, 1.46], "F237–H238": [0.97, 0.94, 1.91, 2.07, 2.22, 2.18, 2.18]}}, "r²SCAN": {"distance_along_it_angstrom": [0.0, 1.68, 4.02, 5.8, 7.3, 9.21, 11.29], "uncorrected_energy_eV": [0.0, 0.14, -3.28, -1.29, -0.59, -1.68, -2.98], "lengths_angstrom": {"Si117–Si157": [2.67, 2.96, 4.01, 3.37, 3.92, 3.85, 4.15], "Si117–F237": [3.5, 3.34, 3.41, 3.56, 3.77, 1.9, 1.6], "Si157–H238": [2.19, 2.15, 2.94, 1.73, 1.47, 1.44, 1.46], "F237–H238": [0.98, 0.97, 2.04, 2.13, 2.23, 1.97, 2.19]}}}, "hydrogen's_vibrations_in_r²SCAN": {"moving_atoms_with_all_others_held": ["H238"], "harmonic_modes_per_cm": {"start": [723, 1069, 2863], "top": ["65i", 840, 2971], "end": [759, 965, 2320]}, "zero_point_energy_to_add_eV": {"barrier": {"H": -0.052, "D": -0.037}, "reverse_barrier": {"H": -0.014, "D": -0.01}, "reaction_energy": {"H": -0.038, "D": -0.027}}}, "rates": {"about": "Estimates as (kT/h) exp(−barrier/kT), with any zero-point term above, and with no entropy or tunnelling. They are for atoms that already lie as at that end, so the supply of a reactant isn't in them. A barrier under 0.15 eV has none, nor has a path with no top between its ends, or an end that is held or that lies over a dip. The isotope ratio is from the harmonic partition functions of the modes above. An error of 0.1 eV is a factor of 18 at 125 °C, and of 6 at 400 °C.", "reverse at 125 °C": {"log10_per_second": {"HSE06": -26.6, "HISS": -30.3}, "spread_in_decades": 3.7, "rate_over_that_with_D_for_every_moving_H": 1.2}, "reverse at 400 °C": {"log10_per_second": {"HSE06": -10.3, "HISS": -12.4}, "spread_in_decades": 2.1, "rate_over_that_with_D_for_every_moving_H": 1.3}}, "electrons_in_HSE06": {"gap of Si, eV": 1.13, "start": {"iao_charges": {"F237": -0.47, "H238": 0.45, "Si157": 1.32, "Si117": 0.54}}, "top": {"iao_charges": {"F237": -0.43, "H238": 0.47, "Si157": 1.34, "Si117": 0.52}}, "end": {"iao_charges": {"F237": -0.54, "H238": -0.17, "Si157": 1.46, "Si117": 1.11}}}, "ends_in_HSE06": {"start": [{"atom": "F237", "bonds_angstrom": {"H238": 0.97}}, {"atom": "H238", "bonds_angstrom": {"F237": 0.97}}, {"atom": "Si157", "bonds_angstrom": {"O185": 1.617, "O202": 1.692, "N134": 1.759}, "bond_angles_degrees": [98.1, 103.6, 109.4]}, {"atom": "Si117", "bonds_angstrom": {"O187": 1.63, "Si103": 2.437, "Si108": 2.592}, "bond_angles_degrees": [94.0, 100.4, 112.8]}], "end": [{"atom": "F237", "bonds_angstrom": {"Si117": 1.6}}, {"atom": "H238", "bonds_angstrom": {"Si157": 1.456}}, {"atom": "Si157", "bonds_angstrom": {"H238": 1.456, "O185": 1.617, "O202": 1.628, "N134": 1.73}, "bond_angles_degrees": [103.0, 103.0, 105.6, 111.2, 117.3, 117.4]}, {"atom": "Si117", "bonds_angstrom": {"F237": 1.6, "O187": 1.618, "Si103": 2.332, "Si108": 2.38}, "bond_angles_degrees": [91.6, 102.6, 109.4, 113.4, 116.1, 122.4]}]}, "near_atoms_in_HSE06_angstrom": {"start": {"H238": [0.34, 0.09, 0.52], "F237": [0.77, 0.11, -0.35], "O202": [0.18, -0.81, 1.72], "O199": [-1.59, -0.43, -1.36], "Si157": [0.92, -2.0, 0.76], "Si115": [-0.8, 0.71, -2.37], "O231": [1.29, 2.48, 0.34], "O188": [-2.5, -0.87, 0.97], "Si178": [-0.17, 2.91, -0.19], "N136": [-0.58, 2.28, -1.71], "Si182": [-3.0, -0.58, -0.54], "N128": [-1.37, 2.78, 1.0], "Si154": [-0.66, -0.55, 3.13], "N134": [2.66, -1.74, 0.75], "Si117": [-0.16, -3.07, -1.44], "O227": [-1.19, 0.97, 3.04], "O191": [2.92, 1.1, 1.8], "Si180": [3.52, -0.16, 0.86], "Si100": [1.4, 0.48, -3.33], "O222": [3.65, 0.52, -0.61], "O185": [0.72, -3.25, 1.76], "H119": [3.46, -1.5, -2.07], "O187": [-0.38, -4.45, -0.59], "Si118": [3.51, -3.27, 0.21], "Si103": [1.46, -3.33, -3.25], "Si108": [-2.21, -3.15, -3.01], "Si112": [3.44, -3.0, -2.12], "Si171": [1.59, -4.58, 2.05], "Si165": [-0.5, -5.77, 0.31], "O212": [2.22, -4.38, 3.54]}, "top, those over 0.1 Å from the start": {"H238": [0.0, 0.0, 0.0], "F237": [0.83, 0.01, -0.43], "O199": [-1.55, -0.36, -1.29]}, "end, those over 0.1 Å from the start": {"H238": [0.47, -0.74, 0.27], "F237": [0.22, -2.16, -1.36], "O202": [0.72, -0.78, 2.68], "Si157": [1.16, -1.51, 1.29], "O231": [1.27, 2.3, 0.35], "O188": [-2.36, -0.89, 0.97], "Si154": [-0.64, -0.47, 3.51], "N134": [2.86, -1.61, 0.96], "Si117": [-0.31, -3.49, -2.06], "O191": [3.07, 1.2, 1.83], "Si180": [3.73, -0.06, 0.93], "Si100": [1.45, 0.39, -3.29], "O222": [3.75, 0.54, -0.58], "O185": [0.74, -3.06, 1.47], "H119": [3.28, -1.49, -2.2], "O187": [-0.5, -4.5, -0.81], "Si118": [3.54, -3.15, 0.27], "Si103": [1.55, -3.57, -3.46], "Si108": [-2.37, -3.3, -3.24], "Si171": [1.52, -4.4, 1.94], "Si165": [-0.53, -5.75, 0.21], "O212": [2.08, -4.19, 3.46]}}, "run_times": ["r²SCAN relaxation in our DFT code (236 atoms): 60 s on 16 vCPUs (AMD EPYC).", "r²SCAN single point with a search for lower states in our DFT code, 5 runs (235 to 237 atoms): 93 to 656 s each on 16 vCPUs (AMD EPYC, Intel Xeon).", "sketches of the reaction's routes from a model of springs: 3 s on 2 vCPUs (Intel Xeon).", "searches for saddles and their ends with a learned potential, and not DFT (237 atoms): 105 s on one shared H100.", "r²SCAN single point in our DFT code, 6 runs (237 atoms): 31 to 65 s each on 16 vCPUs (AMD EPYC, Intel Xeon).", "r²SCAN relaxation of a reaction's end in our DFT code, 15 runs (235 to 237 atoms): 76 to 584 s each on 16 vCPUs (AMD EPYC, Intel Xeon, Intel Xeon 6975P-C).", "search of the reaction's routes with the learned potential PET-MAD (237 atoms): 693 s on 16 vCPUs (Intel Xeon).", "r²SCAN elastic band in our DFT code (237 atoms): 3,210 s on 16 vCPUs (Intel Xeon).", "HSE06 relaxation in our DFT code (236 atoms): 245 s on 16 vCPUs (AMD EPYC).", "HSE06 single point with a search for lower states in our DFT code (236 atoms): 29 s on one H200.", "HSE06 relaxation of a reaction's end in our DFT code, 3 runs (235 to 237 atoms): 16 to 22 s each on one H100.", "HSE06 elastic band in our DFT code (237 atoms): 140 s on one H100.", "HSE06 single point with a search for lower states in our DFT code, 4 runs (235 to 237 atoms): 30 to 33 s each on one H100.", "HISS single point with a search for lower states in our DFT code, 4 runs (235 to 237 atoms): 44 to 73 s each on one H100.", "HISS single point with a search for lower states in our DFT code (236 atoms): 48 s on one H200.", "RPBE single point with a search for lower states in our DFT code, 5 runs (235 to 237 atoms): 75 to 225 s each on 16 vCPUs (AMD EPYC, AMD EPYC 9755, Intel Xeon).", "r²SCAN+rVV10 single point with a search for lower states in our DFT code, 5 runs (235 to 237 atoms): 175 to 495 s each on 16 vCPUs (Intel Xeon).", "r²SCAN displacements of hydrogen in our DFT code, 3 runs (237 atoms): 136 to 260 s each on 16 vCPUs (AMD EPYC, Intel Xeon)."]}